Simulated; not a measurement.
{"formula": "HfGeO4", "space_group": "I4_1/amd", "property": "effective masses", "method": {"name": "r²SCAN without spin–orbit coupling or phonons, as the bare bands' conductivity masses, averaged over each edge's carriers at 300 K", "program": "The DFT code and BoltzTraP2 26.3.1", "known_error": "In our tests against HSE06 with spin–orbit coupling, r²SCAN's mean masses were 8% off for the electrons of 12 semiconductors and 13% off for the holes of nine, which were mostly too light."}, "notes": ["A carrier's mass is the harmonic mean over directions.", "The distance to the next band is the least at one k-point, among the states within 0.1 eV of the edge.", "The remaining notes are on the crystal's structure and ground state.", "The gap in r²SCAN is typically 20 to 30% too narrow, by our tests."], "caution": "The crystal's structure or ground state is in some doubt; see the notes after the results.", "structure": {"origin_choice": 2, "cell": {"a": 6.671, "c": 6.258}, "sites": [["Hf", "4a", 0, 0.75, 0.125], ["Ge", "4b", 0, 0.25, 0.375], ["O", "16h", 0, 0.0624, 0.1814]], "relaxed_in": "r²SCAN", "starting_structure": "a calculated one from the Open Quantum Materials Database"}, "values": {"electron_mass_mₑ": 0.49, "electron_masses_by_direction_mₑ": {"in the ab plane": 0.56, "along c": 0.4}, "electron_density_of_states_mass_mₑ": 0.49, "effective_density_of_conduction_states_at_300_K_per_cm3": 8.5e+18, "conduction_bottom_at": "Γ", "distance_to_the_next_conduction_band_eV": 1.33, "hole_mass_mₑ": 2.6, "hole_masses_by_direction_mₑ": {"in the ab plane": 2.0, "along c": 5.7}, "hole_density_of_states_mass_mₑ": 4.3, "effective_density_of_valence_states_at_300_K_per_cm3": 2.2e+20, "valence_top_at": "Γ", "distance_to_the_next_valence_band_eV": 0.06}, "ground_state": {"method": "r²SCAN", "program": "dft", "energy_above_hull_meV_per_atom": 20, "magnetic_order": "none"}, "notes_on_the_results": {"notes": ["The remaining notes are on the crystal's structure and ground state.", "The crystal lies 20 meV per atom above another structure of this formula, a measured one (COD 1001684) in space group I4_1/a."]}, "run_times": {"this_property": ["r²SCAN single point with band energies, 3 runs (12 atoms, 4×4×4 k-mesh): from 5 s (bands at 1 k-point) to 8 s (bands at 46 k-points) on 4 vCPUs (AMD EPYC), summing to 20 s.", "r²SCAN single point with band energies, 4 runs (12 atoms, 4×4×4 k-mesh): from 6 s (bands at 185 k-points) to 13 s (bands at 251 k-points) on 16 vCPUs (AMD EPYC), summing to 36 s.", "BoltzTraP2, band interpolation and Boltzmann transport (12 atoms, 8 bands, 482 irreducible k-points): 22 s on 4 vCPUs (AMD EPYC).", "Together these used 12 vCPU-minutes."]}}